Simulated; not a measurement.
{"formula": "BaMg2V2O8", "space_group": "R-3", "property": "lattice thermal conductivity", "of": {"temperature_K": 300}, "method": {"name": "the phonons' Boltzmann equation with three-phonon, four-phonon and isotope scattering, and wave-like tunnelling between branches, on forces from r²SCAN", "program": "The DFT code, phono3py 4.13 and FourPhonon 1.3, with our own scripts for the force constants", "known_error": "In our test of r²SCAN near 300 K on 44 crystals that are bonded in three dimensions, it lay typically 13% above single crystals' measured values and 50% above polycrystals', and one in ten was off by a factor of 2."}, "notes": ["The crystal is taken as perfectly ordered, and any mixing of its elements on one kind of site, as in a solid solution, would usually lower the conductivity, and greatly if their masses differ widely.", "The conductivity is a mean over directions, for the perfect lattice as it is at 0 K, whether or not that survives to this temperature.", "The force constants were fitted to the forces in 108 randomly displaced supercells, with Born charges found by perturbation theory with r²SCAN.", "The strongest bonds set the cubic forces' share, which says little of a loosely held atom.", "The carriers' medians are weighted by the heat that each mode carries, and that of the free path needn't be the product of the other two. These medians follow whichever modes still carry the heat, so more scattering can raise them.", "The carriers' speed along a direction is only its part that way, and the figures that name no direction are of the mean.", "Branches are counted from the lowest at each wavevector.", "The phonons' mesh has 729 wavevectors, and a listed mode's share of the heat is that of all its equivalent wavevectors together. The modes nearest Γ also stand for the longer waves that the mesh misses, so their shares, and those of the lowest frequencies, depend on the mesh.", "Tunnelling between branches is in the conductivity, and is left out of the shares of the heat and of the medians.", "An element's sites are numbered in the order in which the structure lists them.", "Wavevectors q are in the reciprocal axes of the conventional cell.", "The remaining notes are on the crystal's structure and ground state.", "In our tests on thirteen oxides of pentavalent V, the gap in r²SCAN was from 13% narrower than the measured one to 30% wider, and more often wider."], "caution": "The crystal's structure or ground state is in some doubt; see the notes after the results.", "values": {"conductivity_W_per_m_K": 3.5, "conductivity_by_axis_W_per_m_K": {"a": 4.2, "b": 4.2, "c": 1.9}, "isotopically_pure_conductivity_W_per_m_K": 3.5, "conductivity_in_100_nm_grains_W_per_m_K": 2.8, "conductivity_by_axis_within_one_100_nm_grain_W_per_m_K": {"a": 3.5, "b": 3.5, "c": 1.4}, "frequency_below_which_heat_is_carried_in_100_nm_grains_cm-1": {"50%": 120, "90%": 346}, "percent_of_heat_by_the_lowest_three_branches_in_100_nm_grains": 42, "lattice_thermal_diffusivity_mm2_per_s": 1.5, "isochoric_heat_capacity_MJ_per_m3_K": 2.38, "heat_carriers": {"median_free_path_nm": 9.0, "median_speed_km_per_s": 2.7, "median_lifetime_ps": 4.1, "percent_of_heat_capacity_that_carries_half_the_heat": 1.8}, "heat_carriers_along_the_best_direction": {"median_speed_km_per_s": 2.1, "median_lifetime_ps": 2.5, "percent_of_heat_capacity_that_carries_half_the_heat": 1.4}, "heat_carriers_along_the_worst_direction": {"median_speed_km_per_s": 2.1, "median_lifetime_ps": 9.2, "percent_of_heat_capacity_that_carries_half_the_heat": 0.24}, "frequency_below_which_heat_is_carried_cm-1": {"50%": 69, "90%": 332}, "percent_of_heat_by_frequency_cm-1": {"0 to 50": 30, "50 to 100": 25, "100 to 150": 13, "150 to 200": 8, "200 to 250": 4, "250 to 300": 5, "300 to 350": 7, "350 to 400": 2, "400 to 450": 2, "over 450": 3}, "percent_of_heat_by_branch": {"1": 18, "2": 18, "3": 17, "4": 3, "5": 7, "6": 6, "7 to 39": 30}, "modes_that_carry_the_most_heat": [{"branch": 3, "at": "q = (1/9, 0, 0)", "equivalent_wavevectors": 6, "frequency_cm-1": 52, "speed_km_per_s": 5.2, "lifetime_ps": 13, "percent_of_heat": 4.8}, {"branch": 2, "at": "q = (1/9, 0, 0)", "equivalent_wavevectors": 6, "frequency_cm-1": 31, "speed_km_per_s": 3.6, "lifetime_ps": 26, "percent_of_heat": 4.7}, {"branch": 1, "at": "q = (1/9, 0, 0)", "equivalent_wavevectors": 6, "frequency_cm-1": 28, "speed_km_per_s": 3.3, "lifetime_ps": 21, "percent_of_heat": 3.2}, {"branch": 2, "at": "q = (0, 1/9, 1/3)", "equivalent_wavevectors": 6, "frequency_cm-1": 32, "speed_km_per_s": 3.0, "lifetime_ps": 29, "percent_of_heat": 3.1}, {"branch": 3, "at": "q = (0, 0, 1/3)", "equivalent_wavevectors": 2, "frequency_cm-1": 20, "speed_km_per_s": 4.1, "lifetime_ps": 69, "percent_of_heat": 2.9}, {"branch": 3, "at": "q = (1/9, 0, 1/3)", "equivalent_wavevectors": 6, "frequency_cm-1": 55, "speed_km_per_s": 4.7, "lifetime_ps": 11, "percent_of_heat": 2.8}, {"branch": 1, "at": "q = (0, 1/9, 1/3)", "equivalent_wavevectors": 6, "frequency_cm-1": 28, "speed_km_per_s": 2.8, "lifetime_ps": 26, "percent_of_heat": 2.3}, {"branch": 3, "at": "q = (0, 1/9, 1/3)", "equivalent_wavevectors": 6, "frequency_cm-1": 59, "speed_km_per_s": 5.0, "lifetime_ps": 7.8, "percent_of_heat": 2.2}], "heat_capacity_weighted_anharmonic_linewidth_percent_of_frequency": 2.1, "cubic_forces_at_classical_thermal_displacements_percent_of_harmonic": 15, "four_phonon_percent_of_heat_carrying_phonons_scattering": 9, "tunnelling_percent_of_conductivity": 12}, "structure": {"cell": {"a": 5.075, "c": 22.386}, "sites": [["Ba", "3a", 0, 0, 0], ["Mg", "6c", 0, 0, 0.1715], ["V", "6c", 0, 0, 0.4242], ["O", "6c", 0, 0, 0.3501], ["O", "18f", -0.0002, 0.3483, 0.7806]], "relaxed_in": "r²SCAN", "starting_structure": "a calculated one from the Open Quantum Materials Database"}, "ground_state": {"method": "r²SCAN", "program": "dft", "energy_above_hull_meV_per_atom": 6, "magnetic_order": "none"}, "notes_on_the_results": {"notes": ["The conductivity would be 10% higher without four-phonon scattering, and 1% lower in the relaxation-time approximation.", "Our own correction for the longest sound waves, which phono3py's mesh samples poorly, gives 11% of the conductivity.", "The grains' walls are taken to scatter every phonon. The conductivity in grains includes 0.40 W/(m K) of tunnelling, which was calculated again with the walls' scattering added to the modes' widths. The values by axis within one grain include tunnelling.", "Tunnelling isn't calculated again for the mean values without four-phonon scattering and with one isotope of each element, but is held at 0.40 W/(m K).", "By the fitted force constants, the lowest optical mode at Γ is 88 cm⁻¹, moving the atoms mostly perpendicular to c, with 67% of its kinetic energy on Ba and 16% on O (13% on O2); and the lowest mode of the waves that double the cell, at q = (0, 0, 3/2), is 65 cm⁻¹, moving the atoms mostly perpendicular to c, with 94% of its kinetic energy on Ba. A mode can be low because its atoms are heavy, so these shares needn't show which atom is held most loosely.", "A separate calculation of its harmonic spectrum, by frozen waves, found no imaginary mode at its own wavevectors.", "The remaining notes are on the crystal's structure and ground state.", "The crystal lies 6 meV per atom above another structure of this formula, a measured one (COD 2002354) in space group I4_1/acd."]}, "run_times": {"this_property": ["Drawing of randomly displaced supercells: 2 s on 4 vCPUs (AMD EPYC).", "r²SCAN single point, 58 runs: from 9 s (39 atoms, 2×2×2 k-mesh) to 23 s (39 atoms, 12 k-points) on 4 vCPUs, summing to 15 min.", "r²SCAN single point, 54 runs: from 6 s (52 atoms, 2×2×2 k-mesh) to 24 s (65 atoms, 12 k-points) on 16 vCPUs, summing to 12 min.", "r²SCAN DFPT permittivity and Born charges with their ground state (13 atoms, 64 k-points, further k-points of its own for the field's response): 11 s on 16 vCPUs (Intel Xeon).", "phono3py and FourPhonon, phonon Boltzmann transport with three-phonon scattering and randomly sampled four-phonon processes, after a fit of force constants to given forces (13 atoms, 729 three-phonon q-points): 6.4 min on 16 vCPUs (Intel Xeon).", "Together these used 5.8 vCPU-hours."]}}